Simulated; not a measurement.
{"formula": "Sr5Ti2N6", "space_group": "C2/c", "property": "refractive index and optical absorption", "method": {"name": "r²SCAN by independent particles, moved to HSE06's gap, without excitons, local fields, phonons or spin–orbit coupling", "program": "dft", "known_error": "In our tests on 54 crystals with direct gaps over 1.2 eV, it missed the refractive index measured below the gap by 3% on average, while Abbe numbers were about a quarter too high, and absorption near the edge was often only half the measured."}, "notes": ["The onsets share the error of HSE06's gap. In our tests on 150 semiconductors to which it gave 1 to 4 eV, HSE06 missed the measured gap by 0.3 eV on average, and was up to about 1 eV too narrow in ionic ones.", "The remaining notes are on the crystal's structure and ground state.", "The gap in r²SCAN is typically 20 to 30% too narrow, by our tests."], "caution": "The crystal's structure or ground state is in some doubt; see the notes after the results.", "values": {"refractive_index_at_long_wavelengths": 2.29, "electronic_permittivity": 5.23, "refractive_index_at_589_nm": 2.43, "refractive_index_at_589_nm_by_polarisation": {"at 13° from c": 2.41, "along b": 2.44, "at 25° from a": 2.45}, "birefringence_at_long_wavelengths": 0.038, "birefringence_at_589_nm": 0.044, "abbe_number": null, "onset_of_direct_absorption_at_1_per_μm_eV": 2.91, "onset_above_band_gap_eV": 0.32, "onset_of_direct_absorption_at_10_per_μm_eV": 3.44, "direct_absorption_at_589_nm_per_μm": 0, "efficiency_of_an_ideal_solar_cell_0.5_μm_thick_by_direct_absorption_percent": 5.0}, "structure": {"cell": {"a": 10.581, "b": 6.826, "c": 13.593, "beta": 101.83}, "sites": [["Sr", "4e", 0, 0.1426, 0.25], ["Sr", "8f", 0.0402, 0.2371, 0.0012], ["Sr", "8f", 0.1559, 0.3812, 0.7213], ["Ti", "8f", 0.224, 0.3905, 0.4285], ["N", "8f", 0.0555, 0.4847, 0.3761], ["N", "8f", 0.1479, 0.0261, 0.6444], ["N", "8f", 0.2121, 0.1044, 0.4266]], "relaxed_in": "r²SCAN", "starting_structure": "a calculated one from the Materials Project"}, "ground_state": {"method": "r²SCAN", "program": "dft", "energy_above_hull_meV_per_atom": 35, "magnetic_order": "none"}, "notes_on_the_results": {"notes": ["Every transition is moved up by 0.55 eV, which makes the least direct gap 2.59 eV, as in HSE06. That is also its band gap.", "The transition across r²SCAN's least direct gap, at Γ, is forbidden or nearly so: its Kane energy 2|p|²/m is under 0.01 eV. The first transition at that point whose mean Kane energy is 1 eV or more lies 1.41 eV higher.", "Direct absorption that is under 1 per μm, but can still matter in a thick piece, begins at the least direct gap of 2.59 eV.", "Some polarisation reaches 1 per μm at 2.87 eV, and at 3.02 eV all of them do, a spread of 0.16 eV. The first polarisation lies along a and the last along b, 90° apart.", "Up to 10 eV, the mean ε₂, smoothed by 0.1 eV, has a peak of 7.3 at 5.5 eV.", "The mean index rises by 0.1373 from 656 to 486 nm, for an Abbe number of 10.4, which doesn't count, since the crystal absorbs at or near those wavelengths.", "Sunlight (AM1.5G) offers 5.1 mA/cm² above the band gap of 2.59 eV, of which a film 500 nm thick on a mirror, with no reflection at its front, absorbs 2.4. With only the radiative loss of a perfect absorber with that gap, a film's efficiency would be 5.0%.", "The remaining notes are on the crystal's structure and ground state.", "The crystal lies 35 meV per atom above another structure of this formula, one built by analogy with a form of Ba₅Ti₂N₆, in space group P-1."]}, "run_times": {"this_property": ["HSE06 single point with band energies (26 atoms, 30 k-points, bands at 4 k-points): 33 s on 32 vCPUs (AMD EPYC).", "r²SCAN single point with independent-particle optics (26 atoms, 36 k-points, 269 bands, k·p interpolation between the k-points): 3.8 min on 4 vCPUs (AMD EPYC).", "r²SCAN single point with independent-particle optics (26 atoms, 36 k-points, 1 k-point for the optics, 111 empty bands): 64 s on 4 vCPUs (AMD EPYC).", "Together these used 37 vCPU-minutes."]}}